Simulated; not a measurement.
{"formula": "Zn3SnS2F6", "space_group": "P-3m1", "property": "orbital make-up of the electronic states", "method": {"name": "r²SCAN, with Löwdin's projections of the states", "program": "our DFT code", "known_error": "In our tests on 61 crystals, our DFT code and VASP agreed within 0.05 eV on a centre and 1 point on a share nine times in ten, but another choice of orbitals often changes a share by 10 to 60% of itself, and typically moves a centre by 0.1 eV, or by 0.3 for an early metal's d and 0.7 for a metal's p."}, "notes": ["Our DFT code projects the states on free atoms' orbitals, made orthogonal by Löwdin's method, and our own script averages over energy, so counts and shares are approximate.", "A shell's centre is the mean energy of the middle 80% of its filled states, over all its element's atoms, and its marks are the means around their 10% and 90% points. Its count includes its share of the bonds, so a formally empty shell has one too.", "What a shell has below the lowest energy that is counted, as in the 2s bands of N, O and F, is left out, so its count can be short.", "In our tests against measurement (in arXiv:1505.05245 and arXiv:2007.11150), r²SCAN put the d states of Zn and Cd 1.6 to 3.2 eV too high.", "Energies are from the valence-band top, and states are counted down to −12 eV, or −17 for Zn 3d and Sn 5s. A shell may have gaps between its marks, so its centre is a mean and needn't be a level. Weight in a distant band can pull a mark far out, and the centre too.", "The shares of the highest filled and the lowest empty state are means over any states that are degenerate with them. Those within 0.3 eV can differ, since a flatter band nearby can outweigh that state.", "These states are calculated without spin–orbit coupling, which would split Sn 5p.", "The remaining notes are on the crystal's structure and ground state.", "The gap of a halide in r²SCAN is typically 25 to 35% too narrow, by our tests."], "caution": "Some of these results are doubtful; see the notes after them.", "structure": {"cell": {"a": 6.618, "c": 4.778}, "sites": [["Zn", "3e", 0.5, 0, 0], ["Sn", "1b", 0, 0, 0.5], ["S", "2d", "1/3", "2/3", 0.2345], ["F", "6i", 0.1413, 0.8587, 0.741]], "relaxed_in": "r²SCAN", "starting_structure": "a calculated one from the Alexandria database"}, "values": {"filled_shells": {"Zn 3d": {"electrons_per_atom": 10.0, "centre_eV": -4.72, "lower_mark_eV": -5.3, "upper_mark_eV": -3.7}, "Sn 5s": {"electrons_per_atom": 0.5, "centre_eV": -7.44, "lower_mark_eV": -7.5, "upper_mark_eV": -5.2}, "Sn 5p": {"electrons_per_atom": 0.7, "centre_eV": -4.88, "lower_mark_eV": -5.7, "upper_mark_eV": -2.6}, "S 3p": {"electrons_per_atom": 5.1, "centre_eV": -0.93, "lower_mark_eV": -4.6, "upper_mark_eV": -0.1}, "F 2p": {"electrons_per_atom": 5.7, "centre_eV": -3.55, "lower_mark_eV": -5.6, "upper_mark_eV": -2.3}}, "shares_within_0.3_eV_of_the_valence_band_top_percent": {"S 3p": 81, "F 2p": 7, "Zn 3d": 5, "the rest": 7}, "shares_within_0.3_eV_of_the_conduction_band_bottom_percent": {"Sn 5s": 32, "S 3p": 14, "F 2p": 12, "Zn 3d": 2, "the rest": 40}, "shares_of_the_highest_filled_state_percent": {"S 3p": 81, "Zn 3d": 6, "F 2p": 5, "the rest": 8}, "shares_of_the_lowest_empty_state_percent": {"Sn 5s": 30, "S 3p": 14, "F 2p": 10, "Zn 3d": 3, "the rest": 44}}, "ground_state": {"method": "r²SCAN", "program": "our DFT code", "energy_above_hull_meV_per_atom": 75, "magnetic_order": "none"}, "notes_on_the_results": {"notes": ["The rest of the states lies in shells that aren't named, such as most elements' outer s, or in no orbital, as between the atoms. At the conduction-band bottom it is so large that the named shells are a poor description. Most metals' empty p shells aren't projected on, so their neighbours' counts and shares take in part of that weight."]}, "run_times": {"this_property": ["Our DFT code, r²SCAN single point with density of states (12 atoms, 150 k-points, 1,200-point k-mesh for the density of states): 11 s on 16 vCPUs (AMD EPYC)."]}}